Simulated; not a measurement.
{"formula": "C6H14S2Te", "space_group": "P-1", "property": "relaxed structure and formation energy", "method": {"name": "r²SCAN+rVV10", "program": "dft", "known_error": "On molecular and organic crystals with hydrogen in our tests, none with a Hubbard U, it put 14 formation energies 0.1 eV per atom below their measured enthalpies, and made volumes 5% too small, on average. Its competing phases and elements may have used any of our builds. Put on one zero, their energies agreed within 0.13 meV per atom in nine of ten, but about one magnetic run in fifty ended in another state."}, "notes": ["The values with spin–orbit coupling rest on a further run, with no atom moved. All the others leave it out.", "The hull is built from a list of measured and predicted phases of these elements, in the same method. Most of those were relaxed by a learned potential and then loosely by DFT, which in a few left the potential's cell as it was.", "The formation energy leaves out zero-point energy, which matters with so much hydrogen.", "The cohesive energy is relative to free atoms, and not to free molecules.", "The groups are judged by their atoms' distances, and leave out bonds to metals.", "A label such as C1 counts that element's sites, in the structure's order.", "In a crystal of molecules, the gap in r²SCAN+rVV10 was typically 35 to 45% narrower than by G₀W₀ in our tests."], "values": {"formation_energy_eV_per_atom": -0.159, "energy_above_hull_meV_per_atom": 37, "cohesive_energy_eV_per_atom": 3.97, "band_gap_eV": 2.94, "gap_is_direct": false, "least_direct_gap_eV": 3.05, "density_g_per_cm3": 1.9, "volume_Å3_per_atom": 10.55, "magnetic_order": "none", "formation_energy_with_spin_orbit_eV_per_atom": -0.159, "band_gap_with_spin_orbit_eV": 2.91, "least_direct_gap_with_spin_orbit_eV": 3.03, "covalent_groups_of_non_metals_per_formula_unit": {"C6H14S2Te": 1}, "dimensions_of_bonding": 0, "is_polar": false, "nearest_neighbours_Å": {"C–H": 1.09, "C–S": 1.85, "Te–S": 2.42}, "neighbours": {"C1, C2, C3 and C6": "3 H at 1.09 to 1.10 Å and 1 C at 1.51 to 1.52 Å", "C4 and C5": "1 H at 1.09 Å, 2 C at 1.51 to 1.52 Å (C–C–C 112°) and 1 S at 1.85 Å", "H1, H2, H3, H4, H5, H6, H7, H8, H9, H10, H11, H12, H13 and H14": "1 C at 1.09 to 1.10 Å", "Te": "2 S at 2.42 Å (98° apart)", "S1 and S2": "1 C at 1.85 Å and 1 Te at 2.42 Å (C–S–Te 106°)"}, "lowest_mixture_of_other_formulas": [{"formula": "CH4", "space_group": "I-43m", "share_of_atoms": 0.761, "formation_energy_eV_per_atom": -0.258, "structure_is_from": "the Materials Project"}, {"formula": "C", "share_of_atoms": 0.109}, {"formula": "S", "share_of_atoms": 0.087}, {"formula": "Te", "share_of_atoms": 0.043}], "energy_above_that_mixture_meV_per_atom": 37}, "structure": {"cell": {"a": 8.387, "b": 8.541, "c": 8.639, "alpha": 85.19, "beta": 65.39, "gamma": 60.73}, "sites": [["C", "2i", 0.0663, 0.2156, 0.0233], ["C", "2i", 0.1516, 0.7537, 0.4972], ["C", "2i", 0.1976, 0.0477, 0.732], ["C", "2i", 0.2087, 0.1762, 0.8339], ["C", "2i", 0.2467, 0.5821, 0.3764], ["C", "2i", 0.2547, 0.4229, 0.4729], ["H", "2i", -0.0081, 0.7976, 0.5796], ["H", "2i", 0.0891, 0.7212, 0.9625], ["H", "2i", 0.0414, 0.1042, 0.75], ["H", "2i", 0.0742, 0.3088, 0.0953], ["H", "2i", 0.1001, 0.091, 0.0805], ["H", "2i", 0.1025, 0.4622, 0.5724], ["H", "2i", 0.1592, 0.8638, 0.4268], ["H", "2i", 0.1654, 0.6043, 0.2978], ["H", "2i", 0.1747, 0.3032, 0.7806], ["H", "2i", 0.2429, 0.9164, 0.7783], ["H", "2i", 0.2287, 0.729, 0.5796], ["H", "2i", 0.2948, 0.0246, 0.5943], ["H", "2i", 0.3082, 0.3027, 0.3881], ["H", "2i", 0.3539, 0.3875, 0.5367], ["Te", "2i", 0.4991, 0.7405, 0.0399], ["S", "2i", 0.4791, 0.0671, 0.7889], ["S", "2i", 0.4883, 0.4915, 0.7768]], "relaxed_in": "r²SCAN+rVV10", "before_relaxation": {"source": "a measured one from the Crystallography Open Database", "space_group": "P-1", "cell": {"a": 8.636, "b": 8.677, "c": 8.915, "alpha": 85.52, "beta": 63.67, "gamma": 61.3}, "sites": [["C", "2i", 0.0751, 0.2171, 0.0266], ["C", "2i", 0.1571, 0.7524, 0.4947], ["C", "2i", 0.1998, 0.059, 0.7398], ["C", "2i", 0.2143, 0.1813, 0.8413], ["C", "2i", 0.2527, 0.5824, 0.3755], ["C", "2i", 0.2604, 0.4269, 0.4686], ["H", "2i", 0.0204, 0.7839, 0.5769], ["H", "2i", 0.0621, 0.7262, 0.9561], ["H", "2i", 0.0646, 0.1167, 0.752], ["H", "2i", 0.0877, 0.2964, 0.0872], ["H", "2i", 0.1085, 0.1044, 0.0702], ["H", "2i", 0.1247, 0.4549, 0.5504], ["H", "2i", 0.1552, 0.849, 0.4294], ["H", "2i", 0.1745, 0.6024, 0.3132], ["H", "2i", 0.1787, 0.2974, 0.7987], ["H", "2i", 0.2299, 0.946, 0.7828], ["H", "2i", 0.2339, 0.7347, 0.5552], ["H", "2i", 0.2956, 0.0358, 0.6196], ["H", "2i", 0.3231, 0.3199, 0.3866], ["H", "2i", 0.3383, 0.4053, 0.5289], ["Te", "2i", 0.4988, 0.7401, 0.0487], ["S", "2i", 0.478, 0.0703, 0.7907], ["S", "2i", 0.4874, 0.4881, 0.7801]]}}, "measured": ["Measured at 193 K: a = 8.636 Å, b = 8.677 Å, c = 8.915 Å, α = 85.52°, β = 63.67° and γ = 61.30° (Inorganic Chemistry, 1999; COD 4322180). The relaxed volume is 6.2% smaller. In the measured cell, the relaxed fractional coordinates put every atom but H within 0.14 Å of its measured place, and every H within 0.28 Å. A measured place of H is often rough, above all where it was found with X-rays, which hardly see H and put it too near the atom that it is bonded to."], "notes_on_the_results": {"notes": ["DFT reaches this structure both by itself and after a learned potential has taken the relaxation's first steps. No distortion of lower symmetry was looked for, except any that an order of spins or orbitals brings, so the crystal may be unstable against one.", "Its volume ends 6% smaller than in the measured structure from which it began. The calculation leaves out thermal and zero-point expansion.", "The strongest bonds, judged by their lengths, form separate C₆H₁₄TeS₂ groups, and the shortest contact between those is H–H at 2.27 Å. Between atoms other than H it is Te–S at 3.30 Å.", "The formation energy is relative to graphite, H₂ molecules, trigonal Te and orthorhombic S₈.", "No other structure of this formula was found to lie lower.", "No moments survive from a start with parallel spins.", "The band gap is indirect, from the zone-boundary point k = (0.5, 0.5, 0) to the zone-boundary point k = (0, 0, 0.5). The least direct gap lies at the zone-boundary point k = (0, 0, 0.5). Here k is in the reciprocal axes of the conventional cell."]}, "run_times": {"relaxation_and_ground_state": ["The learned potential PET-MAD, first guess at the structure, which DFT may not use (46 atoms): 32 s on 4 vCPUs (AMD EPYC).", "r²SCAN+rVV10 single point, 3 runs (46 atoms, 3×3×3 k-mesh): from 7 s to 14 s (spin-polarised) on 16 vCPUs (AMD EPYC), summing to 34 s.", "r²SCAN+rVV10 relaxation, 4 runs (46 atoms): from 9 s (3×3×3 k-mesh, 2 steps) to 28 s (3×3×3 k-mesh, 13 steps) on 16 vCPUs (AMD EPYC), summing to 80 s.", "r²SCAN+rVV10 single point with band energies, 3 runs (46 atoms, 3×3×3 k-mesh): from 11 s (bands at 30 k-points) to 18 s (bands at 120 k-points) on 16 vCPUs (AMD EPYC), summing to 44 s.", "r²SCAN+rVV10+SOC single point with band energies (46 atoms, 3×3×3 k-mesh, bands at 14 k-points): 22 s on 16 vCPUs (AMD EPYC).", "Together these used 50 vCPU-minutes."]}}